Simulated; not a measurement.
{"formula": "BaAg6Au6", "space_group": "Immm", "property": "relaxed structure and formation energy", "method": {"name": "r²SCAN", "program": "dft", "known_error": "On alloys and other crystals with few anions or none in our tests, it missed measured formation enthalpies by 0.05 eV per atom and volumes by 1.5% on average. Its competing phases and elements may have used any of our builds. Put on one zero, their energies agreed within 0.13 meV per atom in nine of ten, but about one magnetic run in fifty ended in another state."}, "notes": ["A learned potential took the relaxation's first steps, and DFT finished it. No distortion of lower symmetry was looked for, except any that an order of spins or orbitals brings, so the crystal may be unstable against one.", "The values with spin–orbit coupling rest on a further run, with no atom moved. All the others leave it out.", "The hull is built from a list of measured and predicted phases of these elements, in the same method. Most of those were relaxed by a learned potential and then loosely by DFT, which in a few left the potential's cell as it was.", "In our tests the cohesive energies of 22 transition metals missed by 0.4 eV per atom on average, and a compound carries its elements' errors in proportion.", "The states at the Fermi level are averaged over about 0.1 eV.", "A label such as Ag1 counts that element's sites, in the structure's order.", "The formation energy is relative to bcc Ba, fcc Ag and fcc Au.", "Our list of phases has no other structure of this formula, so none was compared."], "structure": {"cell": {"a": 5.537, "b": 9.617, "c": 9.663}, "sites": [["Ba", "2a", 0, 0, 0], ["Ag", "4g", 0, 0.3566, 0], ["Ag", "4h", 0, 0.2711, 0.5], ["Ag", "4i", 0, 0, 0.357], ["Au", "4j", 0.5, 0, 0.2237], ["Au", "8k", 0.25, 0.25, 0.25]], "relaxed_in": "r²SCAN", "before_relaxation": {"source": "a calculated one from the Alexandria database", "space_group": "Immm", "cell": {"a": 5.525, "b": 9.785, "c": 9.847}, "sites": [["Ba", "2a", 0, 0, 0], ["Ag", "4g", 0, 0.357, 0], ["Ag", "4h", 0, 0.2718, 0.5], ["Ag", "4i", 0, 0, 0.3577], ["Au", "4j", 0.5, 0, 0.2246], ["Au", "8k", 0.25, 0.25, 0.25]]}}, "values": {"formation_energy_eV_per_atom": -0.221, "energy_above_hull_meV_per_atom": 28, "cohesive_energy_eV_per_atom": 3.28, "band_gap_eV": 0.0, "states_at_fermi_level_per_eV_per_atom": 0.25, "unenhanced_sommerfeld_coefficient_mJ_per_K2_per_mol_of_atoms": 0.6, "density_g_per_cm3": 12.69, "volume_Å3_per_atom": 19.79, "magnetic_order": "none", "formation_energy_with_spin_orbit_eV_per_atom": -0.226, "band_gap_with_spin_orbit_eV": 0.0, "states_at_fermi_level_with_spin_orbit_per_eV_per_atom": 0.25, "dimensions_of_bonding": 3, "is_polar": false, "nearest_neighbours_Å": {"Ag–Ag": 2.76, "Au–Au": 2.77, "Ag–Au": 2.79, "Ba–Ag": 3.43}, "neighbours": {"Ba": "8 Ag (2 at 3.43, 2 at 3.45 and 4 at 3.54 Å) and 12 Au (4 at 3.51 and 8 at 3.68 Å)", "Ag1": "7 Ag (1 at 2.76, 2 at 3.03 and 4 at 3.39 Å), 6 Au (4 at 2.97 and 2 at 3.01 Å) and 1 Ba at 3.43 Å", "Ag2": "6 Au (4 at 2.79 and 2 at 3.09 Å), 4 Ag (2 at 2.95 and 2 at 3.03 Å) and 2 Ba at 3.54 Å [distorted icosahedron]", "Ag3": "7 Ag (1 at 2.76, 2 at 2.95 and 4 at 3.39 Å), 6 Au (4 at 2.96 and 2 at 3.05 Å) and 1 Ba at 3.45 Å", "Au1": "4 Au at 2.79 Å, 6 Ag (2 at 3.01, 2 at 3.05 and 2 at 3.09 Å) and 2 Ba at 3.51 Å [distorted icosahedron]", "Au2": "4 Au (2 at 2.77 and 2 at 2.79 Å), 6 Ag (2 at 2.79, 2 at 2.96 and 2 at 2.97 Å) and 2 Ba at 3.68 Å [icosahedron]"}, "lowest_mixture_of_other_formulas": [{"formula": "Ag3Au", "space_group": "Pm-3m", "share_of_atoms": 0.615, "formation_energy_eV_per_atom": -0.059, "structure_is_from": "the Materials Project"}, {"formula": "BaAu5", "space_group": "P6/mmm", "share_of_atoms": 0.308, "formation_energy_eV_per_atom": -0.486, "structure_is_from": "the Materials Project"}, {"formula": "BaAu2", "space_group": "P6/mmm", "share_of_atoms": 0.077, "formation_energy_eV_per_atom": -0.816, "structure_is_from": "the Materials Project"}], "energy_above_that_mixture_meV_per_atom": 28}, "notes_on_the_results": {"notes": ["The relaxed crystal is itself among the listed phases, one from Alexandria.", "No lower state came from starting with parallel spins."]}, "run_times": {"relaxation_and_ground_state": ["The learned potential PET-MAD, first guess at the structure, which DFT may not use (13 atoms): 15 s on 4 vCPUs (Intel Xeon).", "r²SCAN single point, 4 runs (13 atoms): from 18 s (144 k-points, light settings) to 33 s (144 k-points, spin-polarised, light settings) on 4 vCPUs (AMD EPYC), summing to 1.7 min.", "r²SCAN single point (13 atoms, 375 k-points): 10 s on 16 vCPUs (AMD EPYC).", "r²SCAN relaxation, 2 runs (13 atoms): 17 s (375 k-points, 4 steps) and 39 s (160 k-points, 5 steps) on 16 vCPUs.", "r²SCAN single point with band energies (13 atoms, 160 k-points, bands at 145 k-points): 20 s on 16 vCPUs (AMD EPYC).", "r²SCAN single point with density of states (13 atoms, 81 k-points, 648-point k-mesh for the density of states): 14 s on 16 vCPUs (AMD EPYC).", "r²SCAN+SOC single point with density of states (13 atoms, 81 k-points, 648-point k-mesh for the density of states): 59 s on 16 vCPUs (Intel Xeon).", "Together these used 50 vCPU-minutes."]}}